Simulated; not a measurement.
{"material": "amorphous Hf₄₅Mg₃₉Zr₁₆ oxynitride with 7% N", "family": "amorphous high-κ oxides", "design": {"base": "Hf", "second": "Mg", "second_percent": 39, "third": "Zr", "third_percent": 16, "fourth": null, "fourth_percent": 0, "nitrogen": 7}, "nominal_atomic_percent": {"Hf": 17.61, "Mg": 15.26, "N": 4.26, "O": 56.61, "Zr": 6.26}, "method": "One cell of this glass, which learned potentials quenched from the melt and DFT then relaxed. One cell's values scatter about the glass's. Springs kept the hot anions from pairing. So fast a quench leaves more disorder than a real glass has, and the composition may really crystallise or unmix. VASP then calculated the cells in r²SCAN+rVV10 at one k-point, without spin. A learned potential proposes how the ions follow a strain or a field, and directions in which it slides are pinned. That can leave one cell's modulus a fifth too high. The moduli are Voigt's averages, an upper bound. Neighbours are counted within 1.32 times the cation's usual distance to its three nearest anions, and their means are over the cations. The mean bond length averages each kind of bond's median. The formation energy is from the elements' crystals and molecules, with no correction. The electrons' responses are plain r²SCAN's. The spectrum is of independent electrons on a finer mesh, with the empty bands raised by HSE06's shift. Tauc's line is fitted where α is 30,000 to 200,000 per cm, and no gap is given where it ends well below the cells' lowest transitions. The index is at 633 nm, from ε∞ in a finite field, with that spectrum's dispersion.", "check_against_measurements": {"summary": "Against measurements on dense films and bulk glasses of oxides and oxynitrides, this method's mean error, and its root-mean-square error in a change, were: density 1% low and 5% (45 cases); Young's modulus 18% low and 21% (29 cases); index 1% high and 3% (34 cases); dielectric constant κ 3% low and 37% (76 cases); Tauc gap 13% low and 23% (31 cases, and 1 with no value). Over amorphous materials of all sorts, they were 1% high and 2% for 50 bond lengths, and 1% high and 13% for 53 coordination numbers. No formation energy or thermal conductivity was compared.", "properties": {"density": {"bar": "met", "least_change_taken_as_resolved": "12%"}, "Young's modulus": {"bar": "missed, with an error in a change of 21% (23% among films), against a bar of 11% and 64% for predicting no change", "least_change_taken_as_resolved": "26%"}, "refractive index": {"bar": "missed, with an error in a change of 4.1% among films, against a bar of 3.5% and 19% for predicting no change", "least_change_taken_as_resolved": "7%"}, "dielectric constant κ": {"bar": "missed, with an error in a change of 37% (45% among films), against a bar of 15% and 90% for predicting no change", "least_change_taken_as_resolved": "57%"}, "Tauc gap": {"bar": "missed, with an error in a change of 23%, against a bar of 9% and 39% for predicting no change", "least_change_taken_as_resolved": "26%"}, "mean bond length": {"bar": "missed, with an error in a change of 2.7% among films, against a bar of 2% and 22% for predicting no change", "least_change_taken_as_resolved": "4%"}, "mean coordination number": {"bar": "missed, with an error in a change of 13% (15% among films), against a bar of 10% and 69% for predicting no change", "least_change_taken_as_resolved": "17%"}}}, "atoms_in_the_cell": {"Hf": 17, "Mg": 15, "N": 4, "O": 55, "Zr": 6}, "density_g_per_cm3": 6.998, "youngs_modulus_gpa": 153.847, "mean_coordination": 5.947, "mean_bond_length_angstrom": 2.099, "formation_energy_ev_per_atom": -3.314, "bulk_modulus_gpa": 126.721, "shear_modulus_gpa": 59.279, "failures": [], "structure_from_the_learned_potential": {"cubic_cell_side_angstrom": 10.521, "positions_angstrom": {"Hf": [[9.959, 4.135, 0.806], [5.002, 9.251, 7.077], [2.509, 8.547, 5.298], [10.23, 6.868, 5.722], [0.03, 9.433, 8.073], [7.999, 1.656, 6.854], [5.624, 8.121, 3.279], [0.273, 8.731, 3.002], [7.868, 9.043, 5.345], [1.935, 1.142, 5.474], [0.03, 4.838, 8.284], [5.5, 6.159, 0.666], [7.041, 5.016, 5.717], [4.686, 2.787, 7.442], [2.388, 6.177, 2.767], [4.416, 3.369, 4.305], [9.57, 1.248, 3.495]], "Mg": [[2.772, 4.79, 6.21], [4.548, 2.077, 0.5], [0.432, 7.265, 0.16], [4.777, 0.408, 4.586], [6.644, 0.167, 1.941], [7.572, 1.307, 9.942], [10.402, 1.929, 9.107], [5.589, 8.719, 10.05], [8.312, 8.636, 0.789], [3.41, 9.248, 1.909], [9.987, 3.798, 5.614], [7.724, 9.563, 8.528], [7.522, 4.004, 9.327], [4.905, 5.985, 7.81], [2.793, 7.677, 8.663]], "N": [[9.206, 5.419, 9.743], [9.343, 8.093, 4.338], [1.356, 9.98, 4.257], [3.455, 10.227, 6.068]], "O": [[4.192, 6.513, 9.588], [3.298, 0.384, 0.851], [4.989, 10.097, 2.879], [1.213, 7.051, 4.273], [6.728, 10.486, 7.116], [6.724, 2.463, 8.26], [1.76, 8.032, 1.719], [9.052, 0.52, 8.381], [1.19, 0.598, 7.711], [9.368, 8.419, 9.503], [7.761, 1.693, 2.925], [8.85, 2.722, 10.354], [5.393, 2.005, 5.611], [5.824, 9.161, 5.124], [3.595, 4.374, 8.296], [7.131, 9.954, 10.391], [8.594, 0.398, 5.217], [3.616, 7.741, 3.711], [9.231, 5.385, 4.565], [1.455, 6.223, 9.164], [1.019, 8.192, 6.752], [1.466, 8.967, 9.384], [4.865, 2.861, 2.454], [3.004, 2.797, 6.197], [8.873, 8.461, 7.028], [3.794, 7.474, 6.835], [6.365, 6.347, 2.482], [6.758, 5.326, 7.925], [9.881, 10.308, 2.191], [4.869, 8.115, 1.268], [9.6, 7.426, 1.699], [0.107, 2.581, 2.211], [2.949, 1.74, 3.77], [7.051, 7.215, 10.429], [8.505, 4.664, 2.068], [5.001, 4.638, 6.168], [1.08, 5.382, 1.322], [2.866, 3.089, 0.74], [6.362, 1.729, 0.802], [4.032, 1.693, 8.984], [2.992, 4.838, 4.172], [6.2, 4.311, 0.283], [0.899, 3.685, 9.69], [1.036, 1.054, 10.464], [4.078, 9.361, 8.926], [7.004, 6.934, 4.888], [3.69, 5.509, 1.402], [6.378, 8.08, 8.128], [9.729, 3.068, 7.602], [6.311, 4.222, 3.983], [0.207, 2.119, 4.967], [9.067, 5.843, 7.069], [0.885, 5.149, 6.389], [7.399, 8.892, 2.686], [8.045, 3.283, 5.726]], "Zr": [[8.086, 6.813, 8.648], [2.584, 0.285, 9.368], [6.809, 3.327, 2.096], [8.352, 6.525, 3.096], [1.91, 1.733, 1.713], [2.688, 4.857, 10.161]]}}, "structure_relaxed_by_dft": {"cubic_cell_side_angstrom": 10.503, "positions_angstrom": {"Hf": [[9.954, 4.108, 0.814], [5.0, 9.258, 7.068], [2.499, 8.522, 5.296], [10.197, 6.873, 5.714], [0.034, 9.417, 8.058], [8.029, 1.666, 6.845], [5.602, 8.09, 3.287], [0.262, 8.719, 2.99], [7.841, 9.054, 5.319], [1.911, 1.138, 5.5], [0.027, 4.821, 8.264], [5.489, 6.138, 0.672], [7.041, 5.021, 5.711], [4.693, 2.792, 7.421], [2.368, 6.167, 2.765], [4.41, 3.368, 4.297], [9.577, 1.234, 3.478]], "Mg": [[2.765, 4.777, 6.203], [4.567, 2.114, 0.474], [0.443, 7.28, 0.156], [4.726, 0.416, 4.563], [6.627, 0.152, 1.946], [7.558, 1.293, 9.918], [10.388, 1.924, 9.113], [5.584, 8.681, 10.024], [8.309, 8.634, 0.788], [3.411, 9.221, 1.886], [9.973, 3.806, 5.588], [7.725, 9.533, 8.504], [7.507, 3.98, 9.316], [4.893, 5.984, 7.784], [2.787, 7.67, 8.634]], "N": [[9.174, 5.384, 9.727], [9.317, 8.076, 4.323], [1.313, 9.972, 4.271], [3.44, 10.206, 6.066]], "O": [[4.198, 6.517, 9.566], [3.313, 0.394, 0.856], [4.972, 10.07, 2.875], [1.195, 7.051, 4.261], [6.733, 10.464, 7.098], [6.724, 2.445, 8.241], [1.762, 8.021, 1.711], [9.046, 0.511, 8.385], [1.189, 0.607, 7.69], [9.351, 8.398, 9.479], [7.762, 1.688, 2.934], [8.836, 2.701, 10.345], [5.375, 1.997, 5.596], [5.8, 9.151, 5.114], [3.578, 4.373, 8.276], [7.117, 9.925, 10.365], [8.601, 0.411, 5.21], [3.593, 7.727, 3.695], [9.196, 5.381, 4.557], [1.434, 6.226, 9.145], [1.024, 8.166, 6.754], [1.465, 8.961, 9.374], [4.85, 2.868, 2.437], [2.996, 2.79, 6.189], [8.877, 8.46, 6.989], [3.784, 7.47, 6.812], [6.342, 6.315, 2.487], [6.737, 5.299, 7.906], [9.823, 10.269, 2.163], [4.872, 8.094, 1.265], [9.585, 7.407, 1.684], [0.137, 2.564, 2.208], [2.957, 1.727, 3.773], [7.045, 7.193, 10.43], [8.491, 4.648, 2.057], [4.989, 4.629, 6.153], [1.065, 5.379, 1.322], [2.874, 3.101, 0.72], [6.365, 1.712, 0.811], [4.031, 1.696, 8.959], [2.982, 4.834, 4.168], [6.165, 4.281, 0.274], [0.889, 3.68, 9.679], [1.047, 1.06, 10.467], [4.077, 9.35, 8.919], [6.977, 6.935, 4.882], [3.672, 5.52, 1.397], [6.371, 8.059, 8.114], [9.706, 3.041, 7.588], [6.309, 4.205, 3.987], [0.206, 2.13, 4.956], [9.046, 5.831, 7.058], [0.876, 5.136, 6.37], [7.38, 8.867, 2.699], [8.035, 3.291, 5.726]], "Zr": [[8.067, 6.781, 8.648], [2.582, 0.294, 9.368], [6.805, 3.311, 2.101], [8.328, 6.517, 3.076], [1.965, 1.741, 1.742], [2.679, 4.865, 10.14]]}}, "run_times": ["melt and quench on the learned potential PET-MAD-S 1.6, 6 runs (97 to 100 atoms): 3,234 to 8,465 s each on 4 vCPUs (AMD EPYC, Intel Xeon).", "r²SCAN+rVV10 relaxation in VASP, 6 runs (97 to 100 atoms): 258 to 618 s each on 16 vCPUs (AMD EPYC, Intel Xeon).", "r²SCAN response to a field in VASP, 4 runs (97 to 100 atoms): 712 to 1,078 s each on 16 vCPUs (AMD EPYC, Intel Xeon).", "r²SCAN+rVV10 force constants in VASP, 4 runs (97 to 100 atoms): 459 to 1,037 s each on 16 vCPUs (AMD EPYC).", "r²SCAN+rVV10 elastic constants in VASP, 6 runs (97 to 100 atoms): 691 to 2,166 s each on 16 vCPUs (AMD EPYC, Intel Xeon).", "HSE06 levels in VASP, 4 runs (97 to 100 atoms): 142 to 445 s each on 16 vCPUs (AMD EPYC, Intel Xeon).", "r²SCAN optical spectrum in VASP, 4 runs (97 to 100 atoms): 429 to 649 s each on 16 vCPUs (AMD EPYC, Intel Xeon)."]}